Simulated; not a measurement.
{"formula": "Ti3PtZn2", "space_group": "P4mm", "property": "electric field gradients and quadrupole couplings", "method": {"name": "r²SCAN", "program": "dft", "known_error": "These runs use the DFT code's usual PAW data, as the ground state did."}, "notes": ["The gradients are for atoms at rest. Vzz is the tensor's principal value of largest size. A coupling is the size of eQVzz/h, for the isotope's tabulated quadrupole moment Q (Stone, IAEA, INDC(NDS)-0833, 2021). A site's number counts its element's sites in the structure's order.", "Spin–orbit coupling is left out, which can move the gradients at and beside Pt. In our tests it moved some heavy elements' by next to nothing, and Bi's in Bi₂Se₃ by over half.", "We haven't compared a gradient at Pt with measurement, so the known error doesn't cover it.", "The gradients are those of the magnetic state, whose order, uneven filling of the orbitals or slight distortion can give a site a gradient or an asymmetry that the structure's symmetry forbids. Where it makes a site's atoms differ, the largest is given. An NQR line leaves out the hyperfine field of that order, which would split it."], "caution": "The crystal's structure or ground state is in some doubt; see the notes after the results.", "structure": {"cell": {"a": 3.236, "c": 8.918}, "sites": [["Ti", "1a", 0, 0, 0], ["Ti", "1a", 0, 0, 0.3414], ["Ti", "1b", 0.5, 0.5, 0.5242], ["Pt", "1b", 0.5, 0.5, 0.8514], ["Zn", "1a", 0, 0, 0.6877], ["Zn", "1b", 0.5, 0.5, 0.1754]], "relaxed_in": "r²SCAN", "starting_structure": "a calculated one from the Open Quantum Materials Database"}, "values": {"sites": {"Ti1": {"Vzz_1e21_V_per_m2": 0.34, "asymmetry": 0.0, "isotope": "49Ti", "quadrupole_coupling_size_MHz": 2.03, "highest_NQR_line_MHz": 0.436}, "Ti2": {"Vzz_1e21_V_per_m2": 0.36, "asymmetry": 0.0, "isotope": "49Ti", "quadrupole_coupling_size_MHz": 2.12, "highest_NQR_line_MHz": 0.455}, "Ti3": {"Vzz_1e21_V_per_m2": 0.61, "asymmetry": 0.0, "isotope": "49Ti", "quadrupole_coupling_size_MHz": 3.61, "highest_NQR_line_MHz": 0.774}, "Pt": {"Vzz_1e21_V_per_m2": -15.2, "asymmetry": 0.0, "Vzz_axis": "along c (along its bonds to Ti and Zn)"}, "Zn1": {"Vzz_1e21_V_per_m2": -3.95, "asymmetry": 0.0, "isotope": "67Zn", "quadrupole_coupling_size_MHz": 11.7, "highest_NQR_line_MHz": 3.5}, "Zn2": {"Vzz_1e21_V_per_m2": -1.52, "asymmetry": 0.0, "isotope": "67Zn", "quadrupole_coupling_size_MHz": 4.49, "highest_NQR_line_MHz": 1.35}}}, "ground_state": {"method": "r²SCAN", "program": "dft", "energy_above_hull_meV_per_atom": 84, "magnetic_order": "antiferromagnetic"}, "notes_on_the_results": {"notes": ["By Löwdin's projections in the DFT code, Pt's d orbitals hold 9.05 electrons, and dxy + dx²−y² − (dxz + dyz)/2 − dz² is +0.04, with z along the axis of Vzz. These counts move charge from anions to cations, so they compare only between sites with like neighbours, and to about 0.03 electron. A positive imbalance makes Vzz more positive, but uneven p orbitals, which aren't counted, often outweigh it.", "The gradient at Pt is what is left of large parts that cancel.", "At Ti1, Ti2, Ti3, Zn1 and Zn2, a coarser mesh of k-points may change the gradient by up to a quarter, or by 0.04 × 10²¹ V/m² where it is small.", "The remaining notes are on the crystal's structure and ground state.", "Only some starts reach its moments, and DFT often gives such a metal moments that the real one lacks, so this one's may not be real."]}, "run_times": {"this_property": ["r²SCAN single point with electric field gradients (12 atoms, 980 k-points, spin-polarised): 4.1 min on 4 vCPUs (Intel Xeon).", "r²SCAN single point with electric field gradients on a coarser k-mesh as a check (12 atoms, 486 k-points, spin-polarised): 2.5 min on 4 vCPUs (Intel Xeon).", "r²SCAN single point (12 atoms, 486 k-points, spin-polarised): 31 s on 16 vCPUs (AMD EPYC).", "Together these used 35 vCPU-minutes."]}}